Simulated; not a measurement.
{"formula": "VMoRh2", "space_group": "P4/mmm", "property": "Bader charges", "method": {"name": "r²SCAN, with Bader's analysis of the density", "program": "our DFT code", "known_error": "In our tests on over 100 crystals, our DFT code's and VASP's mean charges of an element differed by 0.01 e in the median, and by about 0.3 e at most, in perchlorates, where our DFT code's match a calculation with all the electrons."}, "notes": ["A Bader charge is not an oxidation state: in a salt it's usually smaller, and in an alloy it also counts how the atoms share the space.", "Our own script averages the atoms' charges, and gives any maximum of the density on a bond between two like atoms of a non-metal or metalloid to those atoms.", "Electrons between the atoms, as in an electride, count as an atom's unless the density has a maximum there."], "values": {"mean_charges_e": {"V": 1.08, "Mo": 0.55, "Rh": -0.82}, "mean_basin_volumes_Å3": {"V": 9.6, "Mo": 13.9, "Rh": 16.1}}, "structure": {"cell": {"a": 3.834, "c": 3.796}, "sites": [["V", "1a", 0, 0, 0], ["Mo", "1c", 0.5, 0.5, 0], ["Rh", "2e", 0, 0.5, 0.5]], "relaxed_in": "r²SCAN", "starting_structure": "a calculated one from the Alexandria database"}, "ground_state": {"method": "r²SCAN", "program": "our DFT code", "energy_above_hull_meV_per_atom": 43, "magnetic_order": "none"}, "run_times": {"this_property": ["Our DFT code, r²SCAN single point with Bader charges (4 atoms, 3,718 k-points): 26 s on 4 vCPUs (Intel Xeon)."]}}